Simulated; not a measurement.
{"formula": "SrLaON", "space_group": "R3m", "property": "Bader charges", "method": {"name": "r²SCAN, with Bader's analysis of the density", "program": "our DFT code", "known_error": "In our tests on over 100 crystals, our DFT code's and VASP's mean charges of an element differed by 0.01 e in the median, and by about 0.3 e at most, in perchlorates, where our DFT code's match a calculation with all the electrons."}, "notes": ["A Bader charge is not an oxidation state: in a salt it's usually smaller, and in an alloy it also counts how the atoms share the space.", "Our own script averages the atoms' charges, and gives any maximum of the density on a bond between two like atoms of a non-metal or metalloid to those atoms.", "The remaining notes are on the crystal's structure and ground state.", "The gap in r²SCAN is typically 20 to 30% too narrow, by our tests."], "structure": {"cell": {"a": 3.722, "c": 18.144}, "sites": [["Sr", "3a", 0, 0, 0], ["La", "3a", 0, 0, 0.4969], ["O", "3a", 0, 0, 0.2518], ["N", "3a", 0, 0, 0.7624]], "relaxed_in": "r²SCAN", "starting_structure": "a calculated one from the Alexandria database"}, "values": {"mean_charges_e": {"Sr": 1.49, "La": 1.86, "O": -1.49, "N": -1.86}, "mean_basin_volumes_Å3": {"Sr": 17.6, "La": 19.9, "O": 16.7, "N": 18.4}}, "ground_state": {"method": "r²SCAN", "program": "our DFT code", "energy_above_hull_meV_per_atom": 29, "magnetic_order": "none"}, "run_times": {"this_property": ["Our DFT code, r²SCAN single point with Bader charges (4 atoms, 500 k-points): 7 s on 4 vCPUs (AMD EPYC)."]}}